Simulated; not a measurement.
{"formula": "SrTcO4I", "space_group": "C2/m", "property": "electric field gradients and quadrupole couplings", "method": {"name": "r²SCAN+rVV10", "program": "dft", "known_error": "In our tests on 74 crystals, 83 quadrupole couplings of various elements lay typically 10% from the measured ones, and within 25% four times in five, though small ones can be far off."}, "notes": ["The gradients are for atoms at rest. Vzz is the tensor's principal value of largest size. A coupling is the size of eQVzz/h, for the isotope's tabulated quadrupole moment Q (Stone, IAEA, INDC(NDS)-0833, 2021). A site's number counts its element's sites in the structure's order.", "Spin–orbit coupling is left out, which can move the gradients at and beside I. In our tests it moved some heavy elements' by next to nothing, and Bi's in Bi₂Se₃ by over half.", "The remaining notes are on the crystal's structure and ground state.", "The gap in r²SCAN+rVV10 is typically 20 to 30% too narrow, by our tests.", "With spin–orbit coupling a gap in r²SCAN+rVV10 is usually too narrow, so it needn't be nearer the real one than the gap without."], "caution": "Some of these results are doubtful; see the notes after them.", "structure": {"cell": {"a": 11.392, "b": 7.416, "c": 8.568, "beta": 116.27}, "sites": [["Sr", "4i", 0.2284, 0, 0.1868], ["Tc", "4i", 0.3956, 0, 0.7253], ["O", "4i", 0.3569, 0, 0.5077], ["O", "4i", 0.4373, 0, 0.153], ["O", "8j", 0.1697, 0.3143, 0.2245], ["I", "4i", 0.0523, 0, 0.7696]], "relaxed_in": "r²SCAN+rVV10", "starting_structure": "a calculated one from the Alexandria database"}, "values": {"sites": {"Sr": {"Vzz_1e21_V_per_m2": -1.2, "asymmetry": 0.48, "isotope": "87Sr", "quadrupole_coupling_size_MHz": 8.82, "highest_NQR_line_MHz": 1.44}, "Tc": {"Vzz_1e21_V_per_m2": -1.32, "asymmetry": 0.76, "isotope": "99Tc", "quadrupole_coupling_size_MHz": 4.13, "highest_NQR_line_MHz": 0.655}, "O1": {"Vzz_1e21_V_per_m2": 3.75, "asymmetry": 0.06, "isotope": "17O", "quadrupole_coupling_size_MHz": 2.32, "highest_NQR_line_MHz": 0.695}, "O2": {"Vzz_1e21_V_per_m2": 3.77, "asymmetry": 0.14, "isotope": "17O", "quadrupole_coupling_size_MHz": 2.33, "highest_NQR_line_MHz": 0.697}, "O3": {"Vzz_1e21_V_per_m2": 3.72, "asymmetry": 0.13, "isotope": "17O", "quadrupole_coupling_size_MHz": 2.3, "highest_NQR_line_MHz": 0.688}, "I": {"Vzz_1e21_V_per_m2": 5.32, "asymmetry": 0.81, "Vzz_axis": "at 45° to its shortest bond (to Sr)", "isotope": "127I", "quadrupole_coupling_size_MHz": 88.4, "highest_NQR_line_MHz": 24.1}}}, "ground_state": {"method": "r²SCAN+rVV10", "program": "dft", "energy_above_hull_meV_per_atom": 27, "magnetic_order": "none"}, "notes_on_the_results": {"notes": ["By Löwdin's projections, I's p orbital along the axis of Vzz holds 1.79 electrons, and the two across it 1.83 each on average. These counts move charge from anions to cations, so they compare only between sites with like neighbours, and to about 0.03 electron. In our tests an imbalance of under 0.2 electron followed the gradient poorly.", "Where the asymmetry is near 1, Vzz's sign and axis say little.", "The remaining notes are on the crystal's structure and ground state.", "The crystal's relaxation moved far from the starting structure."]}, "run_times": {"this_property": ["r²SCAN+rVV10 single point with electric field gradients (14 atoms, 144 k-points): 14 s on 16 vCPUs (Intel Xeon).", "r²SCAN+rVV10 single point (14 atoms, 144 k-points): 23 s on 16 vCPUs (Intel Xeon).", "Together these used 9.9 vCPU-minutes."]}}